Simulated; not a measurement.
{"formula": "Sc3RhAl2", "space_group": "P4/mmm", "property": "relaxed structure and formation energy", "method": {"name": "r²SCAN", "program": "dft", "known_error": "On alloys and other crystals with few anions or none in our tests, it missed measured formation enthalpies by 0.05 eV per atom and volumes by 1.5% on average. Its competing phases and elements may have used any of our builds. Put on one zero, their energies agreed within 0.13 meV per atom in nine of ten, but about one magnetic run in fifty ended in another state."}, "notes": ["A learned potential took the relaxation's first steps, and DFT finished it. No distortion of lower symmetry was looked for, except any that an order of spins or orbitals brings, so the crystal may be unstable against one.", "The hull is built from a list of measured and predicted phases of these elements, in the same method. Most of those were relaxed by a learned potential and then loosely by DFT, which in a few left the potential's cell as it was.", "In our tests the cohesive energies of 22 transition metals missed by 0.4 eV per atom on average, and a compound carries its elements' errors in proportion.", "The states at the Fermi level are averaged over about 0.1 eV.", "A label such as Sc1 counts that element's sites, in the structure's order.", "The formation energy is relative to hcp Sc (ferromagnetic in r²SCAN, unlike the real metal; the moments lower that metal by about 40 meV per Sc atom), fcc Rh and fcc Al.", "Our list of phases has no other structure of this formula, so none was compared."], "values": {"formation_energy_eV_per_atom": -0.672, "energy_above_hull_meV_per_atom": 28, "cohesive_energy_eV_per_atom": 4.79, "band_gap_eV": 0.0, "states_at_fermi_level_per_eV_per_atom": 0.42, "unenhanced_sommerfeld_coefficient_mJ_per_K2_per_mol_of_atoms": 1.0, "density_g_per_cm3": 4.4, "volume_Å3_per_atom": 18.34, "magnetic_order": "none", "dimensions_of_bonding": 3, "is_polar": false, "nearest_neighbours_Å": {"Sc–Rh": 2.8, "Sc–Al": 2.92}, "neighbours": {"Sc1": "8 Al at 2.92 Å and 6 Sc (4 at 3.33 and 2 at 3.44 Å)", "Sc2": "4 Rh at 2.80 Å, 4 Al at 2.92 Å and 6 Sc (1 at 3.02, 4 at 3.33 and 1 at 3.44 Å)", "Rh": "8 Sc at 2.80 Å and 2 Al at 3.22 Å", "Al": "8 Sc at 2.92 Å and 1 Rh at 3.22 Å"}, "shortest_distances_of_other_pairs_Å": {"Rh–Rh": 3.33, "Al–Al": 3.33}, "lowest_mixture_of_other_formulas": [{"formula": "Sc6Rh5Al7", "space_group": "P6_3/mcm", "share_of_atoms": 0.5, "formation_energy_eV_per_atom": -0.96, "structure_is_by_analogy": true}, {"formula": "Sc2Al", "space_group": "P6_3/mmc", "share_of_atoms": 0.333, "formation_energy_eV_per_atom": -0.376, "structure_is_from": "the Materials Project"}, {"formula": "Sc4RhAl", "space_group": "F-43m", "share_of_atoms": 0.167, "formation_energy_eV_per_atom": -0.567, "structure_is_from": "Alexandria"}], "energy_above_that_mixture_meV_per_atom": 28}, "structure": {"cell": {"a": 3.335, "c": 9.896}, "sites": [["Sc", "1a", 0, 0, 0], ["Sc", "2g", 0, 0, 0.3474], ["Rh", "1d", 0.5, 0.5, 0.5], ["Al", "2h", 0.5, 0.5, 0.1742]], "relaxed_in": "r²SCAN", "before_relaxation": {"source": "a calculated one from the Alexandria database", "space_group": "P4/mmm", "cell": {"a": 3.346, "c": 9.921}, "sites": [["Sc", "1a", 0, 0, 0], ["Sc", "2g", 0, 0, 0.3472], ["Rh", "1d", 0.5, 0.5, 0.5], ["Al", "2h", 0.5, 0.5, 0.1738]]}}, "notes_on_the_results": {"notes": ["The relaxed crystal is itself among the listed phases, one from Alexandria.", "No lower state came from starting with parallel or opposed spins."]}, "run_times": {"relaxation_and_ground_state": ["The learned potential PET-MAD, first guess at the structure, which DFT may not use (6 atoms): 11 s on 4 vCPUs (AMD EPYC).", "r²SCAN single point, 10 runs: from 7 s (6 atoms, 288 k-points, light settings) to 21 s (12 atoms, 144 k-points, spin-polarised, light settings) on 4 vCPUs (AMD EPYC), summing to 2.1 min.", "r²SCAN relaxation (6 atoms, 384 k-points, 5 steps): 15 s on 4 vCPUs (AMD EPYC).", "r²SCAN single point with band energies (6 atoms, 392 k-points, bands at 205 k-points): 13 s on 4 vCPUs (AMD EPYC).", "Together these used 11 vCPU-minutes."]}}